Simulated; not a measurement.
{"formula": "NaAgMoO4", "space_group": "Pnma", "property": "band gap under pressure", "method": {"name": "r²SCAN, from cells of slightly less and more volume with the shape and atoms relaxed, at 0 K", "program": "dft", "known_error": "In our tests of r²SCAN on nine mostly stiff crystals without moments, the gap's dE/d ln V was on average 1.0 eV from the measured one and its dE/dP 7 meV per GPa, though a soft crystal's error per GPa can be many times that."}, "notes": ["The remaining notes are on the crystal's structure and ground state.", "r²SCAN puts Cu's and Ag's filled d levels too high, so such a compound's gap is typically 0.8 to 1.5 eV too narrow, and can close."], "caution": "Some of these results are doubtful; see the notes after them.", "structure": {"cell": {"a": 10.315, "b": 7.08, "c": 5.582}, "sites": [["Na", "4a", 0, 0, 0], ["Ag", "4c", 0.1355, 0.25, 0.4987], ["Mo", "4c", 0.3165, 0.25, 0.0143], ["O", "4c", 0.1458, 0.25, 0.0706], ["O", "4c", 0.3561, 0.25, 0.7057], ["O", "8d", 0.1163, 0.5471, 0.6515]], "relaxed_in": "r²SCAN", "starting_structure": "a calculated one from the Open Quantum Materials Database"}, "values": {"gap_slope_with_pressure_meV_per_GPa": -7.1, "gap_slope_with_log_volume_eV": 0.35, "least_direct_gap_slope_with_log_volume_eV": 0.17, "hydrostatic_bulk_modulus_GPa": 49.6}, "ground_state": {"method": "r²SCAN", "program": "dft", "energy_above_hull_meV_per_atom": 3, "band_gap_eV": 2.77, "magnetic_order": "none"}, "notes_on_the_results": {"notes": ["With 2% less and more volume (steps of 0.02 in ln V), and the shape and atoms relaxed, the pressure changes by +1.05 and −0.93 GPa, which is a bulk modulus of 49.6 GPa. Each 1% of volume changes a by 0.42%, b by 0.19% and c by 0.39%.", "The r²SCAN gap changes by −7 meV when squeezed and by +7 meV when stretched, so dE/d ln V is 0.35 eV and dE/dP is −7.1 meV per GPa.", "The least direct gap changes by −4 meV when squeezed and by +3 meV when stretched, so its dE/d ln V is 0.17 eV and its dE/dP is −3.4 meV per GPa.", "A slope of under 1 eV in the volume is within the method's error, so even its sign is unsure."]}, "run_times": {"this_property": ["r²SCAN relaxation in a fixed cell, 6 runs (28 atoms, 96 k-points): from 10 s (2 steps) to 33 s (5 steps) on 16 vCPUs, summing to 1.9 min.", "r²SCAN single point with band energies, 3 runs (28 atoms, 24 k-points, bands at 28 k-points): 8 to 16 s each on 16 vCPUs (Intel Xeon), summing to 35 s.", "Together these used 39 vCPU-minutes."]}}